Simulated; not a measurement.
{"formula": "CrMnCoSi", "space_group": "F-43m", "property": "orbital make-up of the electronic states", "method": {"name": "r²SCAN, with Löwdin's projections of the states", "program": "our DFT code", "known_error": "In our tests on 61 crystals, our DFT code and VASP agreed within 0.05 eV on a centre and 1 point on a share nine times in ten, but another choice of orbitals often changes a share by 10 to 60% of itself, and typically moves a centre by 0.1 eV, or by 0.3 for an early metal's d and 0.7 for a metal's p."}, "notes": ["Our DFT code projects the states on free atoms' orbitals, made orthogonal by Löwdin's method, and our own script averages over energy, so counts and shares are approximate.", "A shell's centre is the mean energy of the middle 80% of its filled states, over all its element's atoms, and its marks are the means around their 10% and 90% points. Its count includes its share of the bonds, so a formally empty shell has one too.", "Energies are from the Fermi level, and states are counted down to −12 eV, or −17 for Cr 3d and Si 3p. A shell may have gaps between its marks, so its centre is a mean and needn't be a level. Weight in a distant band can pull a mark far out, and the centre too.", "Densities of states are of both spins, and are converged to about 5%, except beside narrow peaks and in dips. Those at the Fermi level are averaged over about 0.1 eV, so beside a steep edge they take in its tail.", "The rest of the states lies in shells that aren't named, such as most elements' outer s, or in no orbital, as between the atoms. Most metals' empty p shells aren't projected on, so their neighbours' counts and shares take in part of that weight.", "The remaining notes are on the crystal's structure and ground state.", "r²SCAN puts the magnetic metals Cr, Fe and Co too low in energy beside many of their compounds, so one that has been made can seem unstable, most of all where that element is among its competing phases.", "r²SCAN can give a metal moments that are too large, or that the real one lacks, and can choose the wrong order."], "values": {"filled_shells": {"Cr 3d": {"electrons_per_atom": 5.3, "centre_eV": -2.58, "lower_mark_eV": -5.2, "upper_mark_eV": -0.9}, "Mn 3d": {"electrons_per_atom": 5.7, "centre_eV": -2.88, "lower_mark_eV": -5.0, "upper_mark_eV": -1.4}, "Co 3d": {"electrons_per_atom": 7.9, "centre_eV": -2.38, "lower_mark_eV": -4.4, "upper_mark_eV": -1.1}, "Si 3p": {"electrons_per_atom": 3.2, "centre_eV": -4.59, "lower_mark_eV": -6.6, "upper_mark_eV": -1.6}}, "states_at_the_fermi_level_per_eV_per_atom": 0.31, "mean_states_per_eV_per_atom_in_ranges_from_the_fermi_level": {"−1.5 to 0 eV": 0.78, "−0.3 to 0 eV": 0.25, "0 to 0.3 eV": 0.21, "0 to 1.5 eV": 0.73}, "shares_at_the_fermi_level_percent": {"Cr 3d": 50, "Co 3d": 32, "Si 3p": 6, "Mn 3d": 4, "the rest": 7}, "states_at_the_fermi_level_per_eV_per_atom_of_its_element": {"Cr 3d": 0.61, "Mn 3d": 0.053, "Co 3d": 0.39, "Si 3p": 0.078}}, "structure": {"cell": {"a": 5.721}, "sites": [["Cr", "4a", 0, 0, 0], ["Mn", "4c", 0.25, 0.25, 0.25], ["Co", "4b", 0.5, 0.5, 0.5], ["Si", "4d", 0.75, 0.75, 0.75]], "relaxed_in": "r²SCAN", "starting_structure": "a calculated one from the Open Quantum Materials Database"}, "ground_state": {"method": "r²SCAN", "program": "our DFT code", "energy_above_hull_meV_per_atom": 13, "magnetic_order": "ferrimagnetic"}, "notes_on_the_results": {"notes": ["Within 1.5 eV of the Fermi level the density of states, per eV and atom and averaged over about 0.1 eV, is highest (2.28) at the lower end of that range. Within 1.5 eV of the Fermi level it is lowest (0.18) at +0.20 eV."]}, "run_times": {"this_property": ["Our DFT code, r²SCAN single point with density of states (4 atoms, 11×11×11 k-mesh, 20×20×20 k-mesh for the density of states, spin-polarised): 44 s on 4 vCPUs (AMD EPYC)."]}}